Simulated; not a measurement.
{"formula": "SrCaTe2", "space_group": "P4/mmm", "property": "relaxed structure and formation energy", "method": {"name": "r²SCAN+rVV10", "program": "dft"}, "notes": ["A learned potential took the relaxation's first steps, and DFT finished it. No distortion of lower symmetry was looked for, except any that an order of spins or orbitals brings, so the crystal may be unstable against one.", "The values with spin–orbit coupling rest on a further run, with no atom moved. All the others leave it out.", "The hull is built from a list of measured and predicted phases of these elements, in the same method. Most of those were relaxed by a learned potential and then loosely by DFT, which in a few left the potential's cell as it was.", "A label such as Te1 counts that element's sites, in the structure's order.", "The formation energy is relative to fcc Sr (ferromagnetic in r²SCAN+rVV10, unlike the real metal; the moments lower that metal by about 8 meV per Sr atom), fcc Ca and trigonal Te.", "The gap in r²SCAN+rVV10 is typically 20 to 30% too narrow, by our tests.", "With spin–orbit coupling a gap in r²SCAN+rVV10 is usually too narrow, so it needn't be nearer the real one than the gap without."], "caution": "Some of these results are doubtful; see the notes after them.", "structure": {"cell": {"a": 4.609, "c": 6.517}, "sites": [["Sr", "1a", 0, 0, 0], ["Ca", "1d", 0.5, 0.5, 0.5], ["Te", "1b", 0, 0, 0.5], ["Te", "1c", 0.5, 0.5, 0]], "relaxed_in": "r²SCAN+rVV10", "before_relaxation": {"source": "a calculated one from the Alexandria database", "space_group": "P4/mmm", "cell": {"a": 4.646, "c": 6.571}, "sites": [["Sr", "1a", 0, 0, 0], ["Ca", "1d", 0.5, 0.5, 0.5], ["Te", "1b", 0, 0, 0.5], ["Te", "1c", 0.5, 0.5, 0]]}}, "values": {"formation_energy_eV_per_atom": -1.962, "energy_above_hull_meV_per_atom": 22, "cohesive_energy_eV_per_atom": 4.25, "band_gap_eV": 1.98, "gap_is_direct": true, "least_direct_gap_eV": 1.98, "density_g_per_cm3": 4.59, "volume_Å3_per_atom": 34.62, "magnetic_order": "none", "formation_energy_with_spin_orbit_eV_per_atom": -1.953, "band_gap_with_spin_orbit_eV": 1.71, "least_direct_gap_with_spin_orbit_eV": 1.71, "dimensions_of_bonding": 3, "is_polar": false, "nearest_neighbours_Å": {"Ca–Te": 3.26, "Sr–Te": 3.26}, "neighbours": {"Sr": "6 Te at 3.26 Å [SrTe₆ octahedron]", "Ca": "6 Te at 3.26 Å [CaTe₆ octahedron]", "Te1": "2 Sr at 3.26 Å and 4 Ca at 3.26 Å", "Te2": "2 Ca at 3.26 Å and 4 Sr at 3.26 Å"}, "lowest_mixture_of_other_formulas": [{"formula": "CaTe", "space_group": "Fm-3m", "share_of_atoms": 0.5, "formation_energy_eV_per_atom": -1.927, "structure_is_from": "the Materials Project"}, {"formula": "SrTe", "space_group": "Fm-3m", "share_of_atoms": 0.5, "formation_energy_eV_per_atom": -2.04, "structure_is_from": "the Materials Project"}], "energy_above_that_mixture_meV_per_atom": 22}, "notes_on_the_results": {"notes": ["Through its 6 Te, Sr shares edges with 4 Sr and 8 Ca, and corners with 6 Sr (Sr–Te–Sr 180°). Through its 6 Te, Ca shares edges with 8 Sr and 4 Ca, and corners with 6 Ca (Ca–Te–Ca 180°).", "Another structure of this formula, one from Alexandria in space group R-3m, lies 16 meV per atom below the crystal. That structure has a formation energy of −1.977 eV per atom and 34.3 Å³ per atom, and is listed with 4 atoms in its primitive cell. On its own mesh of k-points, that structure's gap is 1.9 eV in r²SCAN+rVV10.", "No moments survive from a start with parallel spins.", "The band gap is direct, at Γ."], "on_the_method": {"known_error": "On compounds with a large volume per atom in our tests, it missed measured formation enthalpies by 0.06 eV per atom and volumes by 1.7% on average. Its competing phases and elements may have used any of our builds. Put on one zero, their energies agreed within 0.13 meV per atom in nine of ten, but about one magnetic run in fifty ended in another state."}}, "run_times": {"relaxation_and_ground_state": ["The learned potential PET-MAD, first guess at the structure, which DFT may not use (4 atoms): 15 s on 4 vCPUs (AMD EPYC).", "r²SCAN+rVV10 single point, 3 runs (4 atoms): from 6 s (64 k-points, spin-polarised) to 7 s (256 k-points) on 4 vCPUs (AMD EPYC), summing to 19 s.", "r²SCAN+rVV10 relaxation (4 atoms, 64 k-points, 5 steps): 7 s on 4 vCPUs (AMD EPYC).", "r²SCAN+rVV10 single point with band energies, 3 runs (4 atoms, 64 k-points): from 5 s (bands at 7 k-points) to 8 s (bands at 66 k-points) on 4 vCPUs (AMD EPYC), summing to 19 s.", "r²SCAN+rVV10+SOC single point with band energies (4 atoms, 36 k-points, bands at 9 k-points): 9 s on 4 vCPUs (AMD EPYC).", "r²SCAN+rVV10+SOC single point with band energies (4 atoms, 36 k-points, with a search for the band edges over many further k-points): 3 s on 16 vCPUs (AMD EPYC).", "Together these used 5.4 vCPU-minutes."]}}